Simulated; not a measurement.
{"reaction": "WH5 → WH4 + H", "what": "Loss of H from tungsten pentahydride as a radical, in the gas", "about": "Each species is calculated as one uncharged molecule in vacuum, in its lowest form found, whatever its form in a real solid, liquid or vapour. Molecules are chosen to fill series, and some have never been made.", "series": ["Loss of H from MH5 as a radical, in the gas", "Loss of X from WX5 as a radical, in the gas"], "method": {"program": "The DFT code, in Gaussian basis sets, with all electrons and scalar relativity (X2C).", "structures": "Shapes, conformers and spins were searched with the learned potential OrbMol-v2. The lowest few of each spin were then relaxed in PBE0-D3(BJ), which also gave the harmonic vibrations. That used x2c-TZVPPall on C and H, and the energies' basis on other atoms.", "energies": "Single points on those structures, each with a search for lower electronic states, in x2c-TZVPPall (quadruple zeta from K on) with added diffuse functions, and with no counterpoise correction. Open shells are unrestricted, and so is a singlet where that lowers it. Each species has the spin that is lowest in ωB97M-V, which is the main method. ωB97M(2) is a double hybrid. Its second-order term can fail badly for a partly filled d shell, above all in the first row.", "CCSD(T)": "On restricted Hartree–Fock orbitals, in x2c-TZVPPall, plus MP2's change on going to x2c-QZVPPall with added diffuse functions. Hf to Hg instead have cc-pwCVTZ-PP and cc-pwCVQZ-PP, with core potentials. The valence is correlated, with any shells just under it, and the rest is frozen. It isn't extrapolated to a complete basis.", "thermal_terms": "An ideal gas at 1 bar, of rigid rotors with PBE0-D3(BJ)'s unscaled harmonic vibrations. The entropy of modes under about 100 cm⁻¹ is damped by Grimme's formula. Only one conformer counts, so entropies and free energies of floppy molecules are rough. All the methods share these terms, and the spin–orbit shift.", "charges_and_bond_orders": "Intrinsic charges and spin populations come from the DFT code's own form of intrinsic atomic orbitals, and bond orders are Wiberg–Mayer indices in similar orbitals.", "spin_orbit_coupling": "Its shift is that of self-consistent two-component PBE0, in a triple-zeta basis with spin–orbit core potentials on heavy atoms. A light degenerate radical has its first-order lowering instead, and a free F, Cl or Br atom has its hydride's shift plus that lowering (an atom's from the DFT code's built-in PBE atom)."}, "check_against_measurements": "This reaction counts as unchecked, as the check had too few cases like it. On 30 measured transition metals' bond enthalpies (nearly all to F, Cl or methyl, and none of them to Zr or Hf), ωB97M-V is off by a mean of 18 kJ/mol (4.8%), and passes the marks that were set beforehand.", "check_of_the_search": "Of 139 random reactions that were searched again, with 2.5 times the effort and other random starts, 0 of 263 species and 2 of 32 saddles came out over 4 kJ/mol lower. The largest fall in a barrier was 41 kJ/mol (13%). The reaction enthalpies moved by a mean of 0.1 kJ/mol (0.04%). That leaves out 1 whose repeat hadn't ended.", "products_less_reactants": {"enthalpy_at_298_K_kJ_per_mol": {"ωB97M-V": 223.4, "PBE0-D3(BJ)": 223.8, "r²SCAN-D4": 228.8, "ωB97M(2)": 235.0, "CCSD(T)": 232.8}, "agreement": "The 5 values agree on its sign. They span 12 kJ/mol, or 5% of ωB97M-V's.", "its_parts_kJ_per_mol": {"ωB97M-V electronic energy": 243.3, "spin–orbit shift": 0.2, "PBE0-D3(BJ) zero-point energy": -26.1, "heating to 298 K": 6.0}, "PBE0-D3(BJ)_entropy_at_298_K_J_per_mol_K": 93, "ωB97M-V_Gibbs_energy_at_1_bar_kJ_per_mol": {"298 K": 196, "500 K": 176, "700 K": 155}, "D3(BJ)_dispersion's_part_of_PBE0's_value_kJ_per_mol": 1.6}, "the_broken_bond_in_PBE0-D3(BJ)": {"ligand": "H", "distances_Å": {"W–H": 1.717}, "bond_order": 0.95, "relaxed_force_constant_N_per_m": 227, "ligand's_intrinsic_charge_e": -0.24, "ligand's_Bader_charge_e": -0.42, "electronic_energy_to_part_the_unrelaxed_fragments_kJ_per_mol": 311, "their_relaxation_afterwards_kJ_per_mol": {"the rest": -68, "the ligand": 0}}, "ceilings_on_the_rate": {"method": "A rough ceiling, as no path was searched: the equilibrium constant, times the rate at which the two products would rejoin if every collision of hard spheres 5 Å across did so, and at most kT/h. A barrier to rejoining, a change of spin or the need to line up makes the real rate lower, perhaps by powers of ten. It's the forward rate alone, in the high-pressure limit, so a small molecule at a reactor's pressure can be far slower, and a surface far faster. The rates aren't checked against measurements, and an error of 10 kJ/mol changes one 8-fold at 300 °C. The methods share their entropies, whose error can be tenfold too, and isn't in the spread.", "200 °C": {"log10_of_the_rate_per_s": {"ωB97M-V": -9.1, "PBE0-D3(BJ)": -9.2, "r²SCAN-D4": -9.7, "ωB97M(2)": -10.4, "CCSD(T)": -10.2}, "spread_across_methods_in_powers_of_ten": 1.3, "in_ωB97M-V": {"set_by": "the products' parting", "ΔH_kJ_per_mol": 226, "log10_of_the_prefactor_of_exp(−ΔH/RT)_per_s": 15.9}}, "300 °C": {"log10_of_the_rate_per_s": {"ωB97M-V": -4.8, "PBE0-D3(BJ)": -4.8, "r²SCAN-D4": -5.3, "ωB97M(2)": -5.8, "CCSD(T)": -5.7}, "spread_across_methods_in_powers_of_ten": 1.1, "in_ωB97M-V": {"set_by": "the products' parting", "ΔH_kJ_per_mol": 227, "log10_of_the_prefactor_of_exp(−ΔH/RT)_per_s": 15.9}}, "400 °C": {"log10_of_the_rate_per_s": {"ωB97M-V": -1.7, "PBE0-D3(BJ)": -1.8, "r²SCAN-D4": -2.2, "ωB97M(2)": -2.6, "CCSD(T)": -2.5}, "spread_across_methods_in_powers_of_ten": 0.9, "in_ωB97M-V": {"set_by": "the products' parting", "ΔH_kJ_per_mol": 228, "log10_of_the_prefactor_of_exp(−ΔH/RT)_per_s": 16.0}}}, "species": [{"species": "WH5", "name": "tungsten pentahydride", "formula": "H5W", "spin": "doublet", "⟨S²⟩_in_ωB97M-V": 0.755, "starts_relaxed": {"by the learned potential": 16, "by DFT, until clearly higher": 6}, "in_PBE0-D3(BJ)": {"bonds_to_the_centre": [{"ligand": "H", "count": 2, "distances_Å": {"W–H": 1.689}, "bond_order": 0.93, "relaxed_force_constant_N_per_m": 236, "ligand's_intrinsic_charge_e": -0.18}, {"ligand": "H", "count": 2, "distances_Å": {"W–H": 1.663}, "bond_order": 0.89, "relaxed_force_constant_N_per_m": 253, "ligand's_intrinsic_charge_e": -0.08}, {"ligand": "H", "count": 1, "distances_Å": {"W–H": 1.717}, "bond_order": 0.95, "relaxed_force_constant_N_per_m": 227, "ligand's_intrinsic_charge_e": -0.24}], "angles_degrees": {"H–W–H": [60, 71, 113, 115, 116, 121]}, "centre's_charge_e": {"intrinsic": 0.77, "Bader": 1.65}, "centre's_intrinsic_spin_population": 1.16, "dipole_moment_D": 1.26, "highest_filled_level_eV": -6.58, "orbital_gap_eV": 4.07, "zero_point_energy_kJ_per_mol": 92.6, "entropy_at_298_K_J_per_mol_K": 267, "strongest_harmonic_infrared_bands_[cm⁻¹,km/mol]": [[555, 77], [1966, 230], [2004, 126], [2019, 90], [2075, 130]], "atoms_Å": "W 0.000 0.000 0.000; H -0.789 -0.925 -1.173; H 0.955 -0.079 -1.359; H 0.926 1.312 -0.433; H -0.837 1.416 0.384; H 0.559 -0.891 1.357"}}, {"species": "WH4", "name": "tungsten tetrahydride", "formula": "H4W", "spin": "triplet", "⟨S²⟩_in_ωB97M-V": 2.014, "spins_tried": ["singlet", "triplet"], "electronic_energies_of_other_low_spins_over_this_one_kJ_per_mol": {"broken-symmetry singlet (a mixture of spins, with ⟨S²⟩ = 1.00 in ωB97M-V)": {"ωB97M-V": 39.2, "PBE0-D3(BJ)": 42.2, "r²SCAN-D4": 45.5, "ωB97M(2)": 37.2}}, "starts_relaxed": {"by the learned potential": 22, "by DFT, until clearly higher": 10}, "in_PBE0-D3(BJ)": {"bonds_to_the_centre": [{"ligand": "H", "count": 4, "distances_Å": {"W–H": 1.697}, "bond_order": 0.95, "relaxed_force_constant_N_per_m": 233, "ligand's_intrinsic_charge_e": -0.21}], "angles_degrees": {"H–W–H": [109, 110]}, "centre's_charge_e": {"intrinsic": 0.85, "Bader": 1.58}, "centre's_intrinsic_spin_population": 2.25, "dipole_moment_D": 0.0, "highest_filled_level_eV": -6.71, "orbital_gap_eV": 4.59, "zero_point_energy_kJ_per_mol": 66.5, "entropy_at_298_K_J_per_mol_K": 245, "strongest_harmonic_infrared_bands_[cm⁻¹,km/mol]": [[587, 317], [1987, 622]], "atoms_Å": "W 0.000 0.000 0.000; H 0.317 -1.556 -0.599; H -1.661 0.157 0.310; H 0.471 1.157 -1.149; H 0.872 0.242 1.435"}}, {"species": "H", "name": "hydrogen atom", "formula": "H", "smiles": "[H]", "spin": "doublet", "⟨S²⟩_in_ωB97M-V": 0.75}], "run_times": ["search over shapes, conformers and spins, with the learned potential OrbMol-v2, 2 runs (5 to 6 atoms): 19 to 21 s each on 4 vCPUs (AMD EPYC).", "PBE0-D3(BJ) relaxations and vibrations, in the DFT code, 3 runs (1 to 6 atoms): 4 to 710 s each on 4 vCPUs (AMD EPYC, Intel Xeon).", "single points in four functionals, with PBE0's charges and bond orders, in the DFT code, 4 runs (1 to 6 atoms): 7 to 137 s each on 4 vCPUs (AMD EPYC, Intel Xeon).", "PBE0 single points without and with spin–orbit coupling, in the DFT code, 3 runs (1 to 6 atoms): 3 to 27 s each on 4 vCPUs (AMD EPYC).", "CCSD(T) in a triple-zeta basis, and MP2 in a quadruple-zeta one, in the DFT code, 2 runs (5 to 6 atoms): 36 to 39 s each on 8 vCPUs (AMD EPYC, Intel Xeon).", "CCSD(T) in a triple-zeta basis, and MP2 in a quadruple-zeta one, in the DFT code (1 atoms): 2 s on 4 vCPUs (AMD EPYC).", "PBE0-D3(BJ) single points of the two unrelaxed fragments, in the DFT code (5 atoms): 10 s on 4 vCPUs (AMD EPYC)."]}